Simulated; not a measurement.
{"formula": "LaY2InC", "space_group": "P4/mmm", "property": "plasma frequency and Fermi velocity", "method": {"name": "r²SCAN", "program": "The DFT code and BoltzTraP2 26.3.1", "known_error": "In our tests on 28 metals, its plasma frequencies missed the measured ones by 13% in the median and were mostly too high, most of all in the magnets Fe and FeSn, at 1.7 and 2.6 times the measured."}, "notes": ["BoltzTraP2 interpolated the bands from 6840 irreducible k-points. The sums over the Fermi surface are at 300 K, without spin–orbit coupling. The plasma frequency is Drude's, unscreened. All electrons are taken to have one mean free path λ, which isn't calculated. Correlations that make electrons heavier are left out."], "caution": "Some of these results are doubtful; see the notes after them.", "values": {"plasma_frequency_eV": 0.8, "rms_fermi_velocity_1e5_m_per_s": 1.85, "resistivity_times_mean_free_path_1e-16_ohm_m2": 153, "lowest_plasma_frequency_eV": 0.77, "highest_plasma_frequency_eV": 0.86, "resistivity_times_mean_free_path_along_best_axis_1e-16_ohm_m2": 134, "resistivity_times_mean_free_path_along_worst_axis_1e-16_ohm_m2": 164}, "structure": {"cell": {"a": 4.97, "c": 5.2}, "sites": [["La", "1a", 0, 0, 0], ["Y", "2e", 0, 0.5, 0.5], ["In", "1c", 0.5, 0.5, 0], ["C", "1b", 0, 0, 0.5]], "relaxed_in": "r²SCAN", "starting_structure": "a calculated one from the Alexandria database"}, "ground_state": {"method": "r²SCAN", "program": "dft", "energy_above_hull_meV_per_atom": 46, "magnetic_order": "none"}, "notes_on_the_results": {"notes": ["The plasma frequency is 0.77 eV in the ab plane and 0.86 along c, with a root mean square of 0.80. On their own k-mesh, these sums have 0.19 states per eV and atom at the Fermi level.", "The resistivity times λ is 164 × 10⁻¹⁶ Ω m² in the ab plane and 134 along c, with a harmonic mean of 153.", "In this method it has few carriers, whose number rests on a slight overlap of the bands, so these figures are only rough."]}, "run_times": {"this_property": ["r²SCAN single point with band energies, 7 runs (5 atoms, 320 k-points): from 10 s (bands at 70 k-points) to 20 s (bands at 320 k-points) on 4 vCPUs (AMD EPYC), summing to 1.8 min.", "r²SCAN single point with band energies, 5 runs (5 atoms, 320 k-points): from 6 s (bands at 384 k-points) to 29 s (bands at 3,420 k-points) on 16 vCPUs (AMD EPYC), summing to 85 s.", "BoltzTraP2, band interpolation and Boltzmann transport, 5 runs (5 atoms): from 3 s (5 bands, 70 irreducible k-points) to 54 s (6 bands, 2,548 irreducible k-points) on 4 vCPUs (AMD EPYC), summing to 72 s.", "BoltzTraP2, band interpolation and Boltzmann transport (5 atoms, 6 bands, 6,840 irreducible k-points): 3.8 min on 32 vCPUs (AMD EPYC).", "Together these used 2.6 vCPU-hours."]}}